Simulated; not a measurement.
{"formula": "ScPdZnGa", "space_group": "F-43m", "property": "relaxed structure and formation energy", "method": {"name": "r²SCAN", "program": "dft", "known_error": "On alloys and other crystals with few anions or none in our tests, it missed measured formation enthalpies by 0.05 eV per atom and volumes by 1.5% on average. Its competing phases and elements may have used any of our builds. Put on one zero, their energies agreed within 0.13 meV per atom in nine of ten, but about one magnetic run in fifty ended in another state."}, "notes": ["A learned potential took the relaxation's first steps, and DFT finished it. No distortion of lower symmetry was looked for, except any that an order of spins or orbitals brings, so the crystal may be unstable against one.", "The hull is built from a list of measured and predicted phases of these elements, in the same method. Most of those were relaxed by a learned potential and then loosely by DFT, which in a few left the potential's cell as it was.", "In our tests the cohesive energies of 22 transition metals missed by 0.4 eV per atom on average, and a compound carries its elements' errors in proportion.", "The states at the Fermi level are averaged over about 0.1 eV.", "Our list of phases has no other structure of this formula, so none was compared."], "structure": {"cell": {"a": 6.311}, "sites": [["Sc", "4a", 0, 0, 0], ["Pd", "4b", 0.5, 0.5, 0.5], ["Zn", "4c", 0.25, 0.25, 0.25], ["Ga", "4d", 0.75, 0.75, 0.75]], "relaxed_in": "r²SCAN", "before_relaxation": {"source": "a calculated one from the Open Quantum Materials Database", "space_group": "F-43m", "cell": {"a": 6.369}, "sites": [["Sc", "4a", 0, 0, 0], ["Pd", "4b", 0.5, 0.5, 0.5], ["Zn", "4c", 0.25, 0.25, 0.25], ["Ga", "4d", 0.75, 0.75, 0.75]]}}, "values": {"formation_energy_eV_per_atom": -0.635, "energy_above_hull_meV_per_atom": 79, "cohesive_energy_eV_per_atom": 3.74, "band_gap_eV": 0.0, "states_at_fermi_level_per_eV_per_atom": 0.31, "unenhanced_sommerfeld_coefficient_mJ_per_K2_per_mol_of_atoms": 0.72, "density_g_per_cm3": 7.57, "volume_Å3_per_atom": 15.71, "magnetic_order": "none", "dimensions_of_bonding": 3, "is_polar": false, "nearest_neighbours_Å": {"Pd–Zn": 2.73, "Sc–Ga": 2.73, "Sc–Zn": 2.73}, "neighbours": {"Sc": "4 Zn at 2.73 Å, 4 Ga at 2.73 Å and 6 Pd at 3.16 Å", "Pd": "4 Zn at 2.73 Å, 4 Ga at 2.73 Å and 6 Sc at 3.16 Å", "Zn": "4 Pd at 2.73 Å, 4 Sc at 2.73 Å and 6 Ga at 3.16 Å", "Ga": "4 Sc at 2.73 Å, 4 Pd at 2.73 Å and 6 Zn at 3.16 Å"}, "lowest_mixture_of_other_formulas": [{"formula": "ScPdGa", "space_group": "Pnma", "share_of_atoms": 0.375, "formation_energy_eV_per_atom": -0.892, "structure_is_from": "the Materials Project"}, {"formula": "ScZnGa", "space_group": "P6_3mc", "share_of_atoms": 0.375, "formation_energy_eV_per_atom": -0.617, "structure_is_from": "our own calculations"}, {"formula": "PdZn", "space_group": "P4/mmm", "share_of_atoms": 0.25, "formation_energy_eV_per_atom": -0.596, "structure_is_from": "the Materials Project"}], "energy_above_that_mixture_meV_per_atom": 79}, "notes_on_the_results": {"notes": ["The formation energy is relative to hcp Sc (ferromagnetic in r²SCAN, unlike the real metal; the moments lower that metal by about 40 meV per Sc atom), fcc Pd (ferromagnetic in r²SCAN, unlike the real metal; the moments lower that metal by about 10 meV per Pd atom), hcp Zn and α-Ga.", "No lower state came from starting with parallel or opposed spins."]}, "run_times": {"relaxation_and_ground_state": ["The learned potential PET-MAD, first guess at the structure, which DFT may not use (4 atoms): 19 s on 4 vCPUs (Intel Xeon).", "r²SCAN single point, 7 runs: from 5 s (4 atoms, 8×8×8 k-mesh, spin-polarised, light settings) to 16 s (8 atoms, 256 k-points, spin-polarised, light settings) on 4 vCPUs (AMD EPYC), summing to 61 s.", "r²SCAN relaxation, 2 runs (4 atoms, 4 steps): 7 s (9×9×9 k-mesh) and 18 s (15×15×15 k-mesh) on 4 vCPUs (AMD EPYC).", "r²SCAN single point with band energies (4 atoms, 9×9×9 k-mesh, bands at 132 k-points): 9 s on 4 vCPUs (AMD EPYC).", "Together these used 7.6 vCPU-minutes."]}}